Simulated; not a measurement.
{"series": "The ions of Pt(CO)ₙ(PMe3), in the gas", "what_changes": "the number of CO ligands, n", "about": "These values are gathered from the members' own records, and the series may have further members that aren't given here. A pair of members is compared in the methods that have both. The methods disagree on it if two put it in opposite orders, each by more than any stated margin, and it's otherwise too close to tell if one is within that margin. Signs are counted likewise. A percentage is null where the mean size is within the margin. Agreement between methods doesn't show that they're right.", "quantities": [{"quantity": "the vertical ionisation energy, in eV", "methods_and_checks": ["Single points in PySCF, in a triple-zeta basis with diffuse functions (quadruple zeta for CCSD(T)), on ωB97X-D3(BJ) structures, with a shared spin–orbit shift and, unless the value is vertical, zero-point energy. A member may never have been made. The check that follows covers only the members that are marked as within it. On 24 measured vertical ionisation energies of transition metals' compounds (d⁰ and d¹⁰ halides and oxides, metallocenes and two carbonyls), ωB97M-V is off by a mean of 0.22 eV (2.3%), which passes the limit of 5% that was set beforehand, as do its trends."], "members": [{"member": "Pt(PMe3)", "note": "ωB97M-V is 0.43 eV from CCSD(T) for this value, so the main value is unsure.", "ωB97M-V": 6.91, "PBE0-D3(BJ)": 7.02, "r²SCAN-D4": 7.21, "B2GP-PLYP-D3(BJ)": 7.27, "CCSD(T)": 7.34}, {"member": "Pt(CO)2(PMe3)", "ωB97M-V": 7.74, "PBE0-D3(BJ)": 7.71, "r²SCAN-D4": 7.69, "B2GP-PLYP-D3(BJ)": 7.85}, {"member": "Pt(CO)3(PMe3)", "ωB97M-V": 7.7, "PBE0-D3(BJ)": 7.7, "r²SCAN-D4": 7.69, "B2GP-PLYP-D3(BJ)": 7.81}], "agreement": {"margin": 0.05, "all methods": {"on_each_member's_sign": {"agree": 3, "disagree": 0}, "on_each_pair's_order": {"agree": 2, "disagree": 0, "too_close_to_tell": 1}}, "PBE0-D3(BJ) against ωB97M-V": {"on_each_member's_sign": {"agree": 3, "disagree": 0}, "on_each_pair's_order": {"agree": 2, "disagree": 0, "too_close_to_tell": 1}, "mean_difference": 0.0267, "mean_absolute_difference_as_percent_of_the_mean_size": 0.6, "mean_absolute_difference_in_changes_between_members_as_percent_of_their_mean_size": 16.9}, "r²SCAN-D4 against ωB97M-V": {"on_each_member's_sign": {"agree": 3, "disagree": 0}, "on_each_pair's_order": {"agree": 2, "disagree": 0, "too_close_to_tell": 1}, "mean_difference": 0.08, "mean_absolute_difference_as_percent_of_the_mean_size": 1.6, "mean_absolute_difference_in_changes_between_members_as_percent_of_their_mean_size": 42.2}, "B2GP-PLYP-D3(BJ) against ωB97M-V": {"on_each_member's_sign": {"agree": 3, "disagree": 0}, "on_each_pair's_order": {"agree": 2, "disagree": 0, "too_close_to_tell": 1}, "mean_difference": 0.193, "mean_absolute_difference_as_percent_of_the_mean_size": 2.6, "mean_absolute_difference_in_changes_between_members_as_percent_of_their_mean_size": 30.1}}}, {"quantity": "the adiabatic ionisation energy, in eV", "methods_and_checks": ["Single points in PySCF, in a triple-zeta basis with diffuse functions (quadruple zeta for CCSD(T)), on ωB97X-D3(BJ) structures, with a shared spin–orbit shift and, unless the value is vertical, zero-point energy. A member may never have been made. Each ion has the lowest form that any start reached. Other isomers weren't searched for, and may lie lower. The check that follows covers only the members that are marked as within it. On 23 measured adiabatic ionisation energies of transition metals' compounds (small oxides, carbonyls, Cp compounds and three monofluorides), ωB97M-V is off by a mean of 0.22 eV (2.9%), which passes the limit of 5% that was set beforehand, as do its trends."], "members": [{"member": "Pt(PMe3)", "note": "ωB97M-V is 0.45 eV from CCSD(T) for this value, so the main value is unsure.", "ωB97M-V": 6.69, "PBE0-D3(BJ)": 6.82, "r²SCAN-D4": 7.02, "B2GP-PLYP-D3(BJ)": 7.07, "CCSD(T)": 7.14}, {"member": "Pt(CO)2(PMe3)", "ωB97M-V": 6.92, "PBE0-D3(BJ)": 6.92, "r²SCAN-D4": 6.96, "B2GP-PLYP-D3(BJ)": 7.06}, {"member": "Pt(CO)3(PMe3)", "ωB97M-V": 7.09, "PBE0-D3(BJ)": 7.08, "r²SCAN-D4": 7.16, "B2GP-PLYP-D3(BJ)": 7.27}], "agreement": {"margin": 0.05, "all methods": {"on_each_member's_sign": {"agree": 3, "disagree": 0}, "on_each_pair's_order": {"agree": 2, "disagree": 1}}, "PBE0-D3(BJ) against ωB97M-V": {"on_each_member's_sign": {"agree": 3, "disagree": 0}, "on_each_pair's_order": {"agree": 3, "disagree": 0}, "mean_difference": 0.04, "mean_absolute_difference_as_percent_of_the_mean_size": 0.7, "mean_absolute_difference_in_changes_between_members_as_percent_of_their_mean_size": 35.0}, "r²SCAN-D4 against ωB97M-V": {"on_each_member's_sign": {"agree": 3, "disagree": 0}, "on_each_pair's_order": {"agree": 2, "disagree": 1}, "mean_difference": 0.147, "mean_absolute_difference_as_percent_of_the_mean_size": 2.1, "mean_absolute_difference_in_changes_between_members_as_percent_of_their_mean_size": 72.5}, "B2GP-PLYP-D3(BJ) against ωB97M-V": {"on_each_member's_sign": {"agree": 3, "disagree": 0}, "on_each_pair's_order": {"agree": 2, "disagree": 0, "too_close_to_tell": 1}, "mean_difference": 0.233, "mean_absolute_difference_as_percent_of_the_mean_size": 3.4, "mean_absolute_difference_in_changes_between_members_as_percent_of_their_mean_size": 60.0}}}, {"quantity": "the adiabatic electron affinity, in eV", "methods_and_checks": ["Single points in PySCF, in a triple-zeta basis with diffuse functions (quadruple zeta for CCSD(T)), on ωB97X-D3(BJ) structures, with a shared spin–orbit shift and, unless the value is vertical, zero-point energy. A member may never have been made. Each ion has the lowest form that any start reached. Other isomers weren't searched for, and may lie lower. The check that follows covers only the members that are marked as within it. On 36 measured adiabatic electron affinities of transition metals' compounds (mostly oxides and carbonyls, with only two halides), ωB97M-V is off by a mean of 0.20 eV (9.8%), which passes the limit of 12% that was set beforehand, as do its trends."], "members": [{"member": "Pt(PMe3)", "note": "Pt(PMe3)⁻ holds its electron so weakly that more diffuse functions might bind it markedly more.", "ωB97M-V": 0.13, "PBE0-D3(BJ)": 0.25, "r²SCAN-D4": 0.35, "B2GP-PLYP-D3(BJ)": 0.2, "CCSD(T)": 0.27}, {"member": "Pt(CO)2(PMe3)", "ωB97M-V": 0.44, "PBE0-D3(BJ)": 0.64, "r²SCAN-D4": 0.79, "B2GP-PLYP-D3(BJ)": 0.59}, {"member": "Pt(CO)3(PMe3)", "note": "Pt(CO)3(PMe3)⁻ has 1 stretched or broken Pt–P bond (4.70 Å). Without the long bond, its pieces are C3O3Pt (Hirshfeld charge -0.88) and C3H9P (Hirshfeld charge -0.12). So this value isn't comparable with an intact ion's.", "ωB97M-V": 0.28, "PBE0-D3(BJ)": 0.48, "r²SCAN-D4": 0.64, "B2GP-PLYP-D3(BJ)": 0.25}], "agreement": {"margin": 0.05, "all methods": {"on_each_member's_sign": {"agree": 3, "disagree": 0}, "on_each_pair's_order": {"agree": 2, "disagree": 0, "too_close_to_tell": 1}}, "PBE0-D3(BJ) against ωB97M-V": {"on_each_member's_sign": {"agree": 3, "disagree": 0}, "on_each_pair's_order": {"agree": 3, "disagree": 0}, "mean_difference": 0.173, "mean_absolute_difference_as_percent_of_the_mean_size": 61.2, "mean_absolute_difference_in_changes_between_members_as_percent_of_their_mean_size": 25.8}, "r²SCAN-D4 against ωB97M-V": {"on_each_member's_sign": {"agree": 3, "disagree": 0}, "on_each_pair's_order": {"agree": 3, "disagree": 0}, "mean_difference": 0.31, "mean_absolute_difference_as_percent_of_the_mean_size": 109.4, "mean_absolute_difference_in_changes_between_members_as_percent_of_their_mean_size": 45.2}, "B2GP-PLYP-D3(BJ) against ωB97M-V": {"on_each_member's_sign": {"agree": 3, "disagree": 0}, "on_each_pair's_order": {"agree": 2, "disagree": 0, "too_close_to_tell": 1}, "mean_difference": 0.0633, "mean_absolute_difference_as_percent_of_the_mean_size": 29.4, "mean_absolute_difference_in_changes_between_members_as_percent_of_their_mean_size": 58.1}}}, {"quantity": "the peak of the total cross section for ionisation by electrons, in Å²", "methods_and_checks": ["The binary-encounter-Bethe (BEB) model, on PySCF's Hartree–Fock orbitals with its threshold moved to DFT's ionisation energy, or on G₀W₀'s levels from ωB97X-D3(BJ). Both have core potentials beyond Ne. On 1 measured peak cross section of a transition metal's compound, BEB on Hartree–Fock's levels is off by 0.30 Å² (2.0%), but that is too few to judge."], "members": [{"member": "Pt(PMe3)", "BEB on Hartree–Fock's levels": 20.6, "BEB on G₀W₀'s levels": 24.0}, {"member": "Pt(CO)2(PMe3)", "BEB on Hartree–Fock's levels": 23.0, "BEB on G₀W₀'s levels": 27.1}, {"member": "Pt(CO)3(PMe3)", "BEB on Hartree–Fock's levels": 24.9, "BEB on G₀W₀'s levels": 29.4}], "agreement": {"BEB on G₀W₀'s levels against BEB on Hartree–Fock's levels": {"on_each_member's_sign": {"agree": 3, "disagree": 0}, "on_each_pair's_order": {"agree": 3, "disagree": 0}, "mean_difference": 4.0, "mean_absolute_difference_as_percent_of_the_mean_size": 17.5, "mean_absolute_difference_in_changes_between_members_as_percent_of_their_mean_size": 25.6}}}, {"quantity": "the mean static electronic polarisability, in Å³", "methods_and_checks": ["ωB97M-V without its VV10 term, in PySCF, with all electrons in x2c-TZVPPall and diffuse functions. The polarisability is the electronic part alone, from the dipole in small static fields. The check that follows covers only the members that are marked as within it. On 16 measured polarisabilities (of hydrides, halides, three metallocenes and OsO4), ωB97M-V is off by a mean of 0.31 Å³ (3.6%), which passes the limit of 6% that was set beforehand, as do its trends."], "members": [{"member": "Pt(PMe3)", "ωB97M-V": 16.0}, {"member": "Pt(CO)2(PMe3)", "ωB97M-V": 19.9}, {"member": "Pt(CO)3(PMe3)", "ωB97M-V": 22.0}]}]}